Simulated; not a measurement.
{"formula": "Ba2CuZn3Sn4", "space_group": "P-4m2", "property": "orbital make-up of the electronic states", "method": {"name": "r²SCAN, with Löwdin's projections of the states", "program": "our DFT code", "known_error": "In our tests on 61 crystals, our DFT code and VASP agreed within 0.05 eV on a centre and 1 point on a share nine times in ten, but another choice of orbitals often changes a share by 10 to 60% of itself, and typically moves a centre by 0.1 eV, or by 0.3 for an early metal's d and 0.7 for a metal's p."}, "notes": ["Our DFT code projects the states on free atoms' orbitals, made orthogonal by Löwdin's method, and our own script averages over energy, so counts and shares are approximate.", "A shell's centre is the mean energy of the middle 80% of its filled states, over all its element's atoms, and its marks are the means around their 10% and 90% points. Its count includes its share of the bonds, so a formally empty shell has one too.", "In our tests against measurement (in arXiv:1505.05245 and arXiv:2007.11150), r²SCAN put the d states of Zn and Cd 1.6 to 3.2 eV too high.", "Energies are from the Fermi level, and states are counted down to −12 eV, or −17 for Ba 5p, Zn 3d, Sn 5s and Sn 5p. A shell may have gaps between its marks, so its centre is a mean and needn't be a level. Weight in a distant band can pull a mark far out, and the centre too.", "Densities of states are of both spins, and are converged to about 5%, except beside narrow peaks and in dips. Those at the Fermi level are averaged over about 0.1 eV, so beside a steep edge they take in its tail.", "The rest of the states lies in shells that aren't named, such as most elements' outer s, or in no orbital, as between the atoms. Most metals' empty p shells aren't projected on, so their neighbours' counts and shares take in part of that weight.", "The empty d shell of Ba is projected on for the shares, and not for the counts.", "The d shell of Ba is wide enough to take in part of the neighbours' states, so its weight at the Fermi level can be too high.", "These states are calculated without spin–orbit coupling, which would split Ba 5p and Sn 5p."], "values": {"filled_shells": {"Ba 5p": {"electrons_per_atom": 6.0, "centre_eV": -13.67, "lower_mark_eV": -13.8, "upper_mark_eV": -13.1}, "Cu 3d": {"electrons_per_atom": 9.8, "centre_eV": -2.76, "lower_mark_eV": -3.2, "upper_mark_eV": -2.0}, "Zn 3d": {"electrons_per_atom": 10.0, "centre_eV": -7.56, "lower_mark_eV": -7.9, "upper_mark_eV": -7.3}, "Sn 5s": {"electrons_per_atom": 1.7, "centre_eV": -7.25, "lower_mark_eV": -9.3, "upper_mark_eV": -2.9}, "Sn 5p": {"electrons_per_atom": 3.6, "centre_eV": -2.43, "lower_mark_eV": -6.3, "upper_mark_eV": -0.5}}, "states_at_the_fermi_level_per_eV_per_atom": 0.27, "mean_states_per_eV_per_atom_in_ranges_from_the_fermi_level": {"−1.5 to 0 eV": 0.47, "−0.3 to 0 eV": 0.35, "0 to 0.3 eV": 0.24, "0 to 1.5 eV": 0.25}, "shares_at_the_fermi_level_percent": {"Sn 5p": 58, "Ba 5d": 19, "Cu 3d": 5, "Sn 5s": 4, "Zn 3d": 1, "the rest": 12}, "states_at_the_fermi_level_per_eV_per_atom_of_its_element": {"Ba 5d": 0.25, "Cu 3d": 0.14, "Zn 3d": 0.008, "Sn 5s": 0.027, "Sn 5p": 0.39}}, "structure": {"cell": {"a": 4.724, "c": 11.214}, "sites": [["Ba", "2g", 0, 0.5, 0.2393], ["Cu", "1a", 0, 0, 0], ["Zn", "1b", 0.5, 0.5, 0], ["Zn", "2g", 0, 0.5, 0.6392], ["Sn", "1c", 0.5, 0.5, 0.5], ["Sn", "1d", 0, 0, 0.5], ["Sn", "2g", 0, 0.5, 0.879]], "relaxed_in": "r²SCAN", "starting_structure": "a calculated one from the Alexandria database"}, "ground_state": {"method": "r²SCAN", "program": "our DFT code", "energy_above_hull_meV_per_atom": 38, "magnetic_order": "none"}, "notes_on_the_results": {"notes": ["Within 1.5 eV of the Fermi level the density of states, per eV and atom and averaged over about 0.1 eV, is highest (0.59) at −0.90 eV. Within 1.5 eV of the Fermi level it is lowest (0.16) at +1.00 eV."]}, "run_times": {"this_property": ["Our DFT code, r²SCAN single point with density of states, 2 runs (10 atoms, 256 k-points, 1,176-point k-mesh for the density of states): 46 to 70 s each on 16 vCPUs.", "Of these, the runs added for the analysis of the shells (methods run: r²SCAN) used 12 vCPU-minutes.", "Of these, the runs added for the analysis of the Fermi level (methods run: r²SCAN) used 19 vCPU-minutes.", "A calculation may also rest on runs that weren't added for it."]}}